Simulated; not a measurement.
{"series": "Wet etching of B(OH)F–OSi(OH)₃, with 3 further water molecules", "what_changes": "the etchant", "about": "These values are gathered from the members' own records, and the series may have further members that aren't given here. A pair of members is compared in the methods that have both. The methods disagree on it if two put it in opposite orders, each by more than any stated margin, and it's otherwise too close to tell if one is within that margin. Signs are counted likewise. A percentage is null where the mean size is within the margin. Agreement between methods doesn't show that they're right.", "quantities": [{"quantity": "the free-energy barrier at 25 °C, in kJ/mol, as the largest rise from the separate reactants, their complex or an intermediate", "methods_and_checks": ["Each cluster is a free molecule, whose name gives the bond that breaks after a dash, or as atoms 1 and 2 of its SMILES, and one step's rate isn't a film's etch rate. The functionals' values are def2-TZVPD single points by PySCF 2.15.1, in SMD water unless another continuum is named, on B3LYP-D4's structures, which a learned potential proposed, and with B3LYP-D4's vibrations. Any CCSD(T) is Psi4 1.11's DLPNO, with MP2's correction to the basis limit and ωB97M-V's solvation. The separate reactants are the cluster alone, and the etchant with its waters, each at 1 mol/L but for water, which is pure. Every method's barrier is along the path whose top is the lowest found by ωB97M-V, though it may start from a minimum beside that path, and every method's highest free energy is on that same path, which needn't be the lowest by the other methods. These calculations missed their check against measurements. ωB97M-V's barriers are 13 kJ/mol (17%) off on average for molecules in water, and order 49 of 53 clearly different pairs rightly, but its differences are about as far off as the measured ones are large. Against films' etch rates it's 27 kJ/mol (30%) off for Si, Ge and their compounds, and 44 (54%) too low for metals' oxides. It orders only 24 of 35 clear pairs of films rightly, and wrongly makes nitride faster than silica in dilute HF, and Ge slower than Si in H₂O₂.", {"for": ["OH⁻", "H₃O⁺ (hydrolysis)", "water, helped by H₃PO₄", "water, helped by NH₃", "OH⁻ with N(CH₃)₄⁺"], "about": "Water's own path also runs in such a bath, so a barrier above water's doesn't mean that this etchant slows the step."}, {"for": ["H₃O⁺ (hydrolysis)"], "about": "H₃O⁺ has to stay beside the bond, and one of its own few waters attacks, so its barrier is probably higher than in a bath. "}, {"for": ["two HF", "HF with H₃O⁺", "F⁻ with NH₄⁺", "HF₂⁻ with NH₄⁺", "HF with HCl", "HF with H₃PO₄", "H₃PO₄ with H₃O⁺", "OH⁻ with N(CH₃)₄⁺"], "about": "The etchant's parts start together, and the cost of bringing them together from a dilute bath is left out."}], "members": [{"member": "water", "note": "Associative.", "ωB97M-V": 29.0, "PBE0-D3(BJ)": 31.4, "r²SCAN-D4": 28.7, "LC-ωPBE-D3(BJ)": 33.4, "CCSD(T)": 37.1, "ωB97M-V in C-PCM": 30.1}, {"member": "OH⁻", "note": "Associative.", "ωB97M-V": 63.9, "PBE0-D3(BJ)": 64.9, "r²SCAN-D4": 59.1, "LC-ωPBE-D3(BJ)": 69.0, "CCSD(T)": 67.2, "ωB97M-V in C-PCM": 65.0}, {"member": "H₃O⁺ (hydrolysis)", "note": "Associative.", "PBE0-D3(BJ)": 56.2, "r²SCAN-D4": 53.0, "LC-ωPBE-D3(BJ)": 61.0, "ωB97M-V in C-PCM": 65.3}, {"member": "HF", "note": "Associative.", "ωB97M-V": 44.9, "PBE0-D3(BJ)": 50.6, "r²SCAN-D4": 46.7, "LC-ωPBE-D3(BJ)": 54.2, "CCSD(T)": 45.8, "ωB97M-V in C-PCM": 47.5}, {"member": "F⁻", "note": "Associative. Its record lists a doubt.", "ωB97M-V": 97.8, "PBE0-D3(BJ)": 92.3, "r²SCAN-D4": 90.1, "LC-ωPBE-D3(BJ)": 98.7, "CCSD(T)": 97.8, "ωB97M-V in C-PCM": 104.3}, {"member": "HF₂⁻", "note": "Associative.", "ωB97M-V": 54.2, "PBE0-D3(BJ)": 58.8, "r²SCAN-D4": 52.7, "LC-ωPBE-D3(BJ)": 64.2, "ωB97M-V in C-PCM": 53.5}, {"member": "two HF", "note": "Associative. Its zero leaves out the coming together of HF and HF from a dilute bath, whose free energy is +4 kJ/mol by ωB97M-V at 1 mol/L, from three waters round each. Its record lists a doubt.", "ωB97M-V": 41.0, "PBE0-D3(BJ)": 43.1, "r²SCAN-D4": 45.2, "LC-ωPBE-D3(BJ)": 47.5, "ωB97M-V in C-PCM": 49.2}, {"member": "H₂F₃⁻", "note": "Associative. Its record lists a doubt.", "ωB97M-V": 39.5, "PBE0-D3(BJ)": 41.5, "r²SCAN-D4": 40.5, "LC-ωPBE-D3(BJ)": 47.4, "ωB97M-V in C-PCM": 40.8}, {"member": "HF with H₃O⁺", "note": "Associative. Its zero leaves out the coming together of HF and H₃O⁺ from a dilute bath, whose free energy is +21 kJ/mol by ωB97M-V at 1 mol/L, from three waters round each. Its record lists a doubt.", "ωB97M-V": 42.8, "PBE0-D3(BJ)": 46.4, "r²SCAN-D4": 43.9, "LC-ωPBE-D3(BJ)": 52.2, "ωB97M-V in C-PCM": 45.3}, {"member": "F⁻ with NH₄⁺", "note": "Associative. Its zero leaves out the coming together of F⁻ and NH₄⁺ from a dilute bath, whose free energy is −6 kJ/mol by ωB97M-V at 1 mol/L, from three waters round each. Its record lists a doubt.", "ωB97M-V": 80.1, "PBE0-D3(BJ)": 77.9, "r²SCAN-D4": 70.8, "LC-ωPBE-D3(BJ)": 83.3, "ωB97M-V in C-PCM": 81.0}, {"member": "HF₂⁻ with NH₄⁺", "note": "Associative. Its zero leaves out the coming together of HF₂⁻ and NH₄⁺ from a dilute bath, whose free energy is +11 kJ/mol by ωB97M-V at 1 mol/L, from three waters round each. Its record lists a doubt.", "ωB97M-V": 49.5, "PBE0-D3(BJ)": 48.8, "r²SCAN-D4": 49.3, "LC-ωPBE-D3(BJ)": 56.1, "ωB97M-V in C-PCM": 49.9}, {"member": "HF with HCl", "note": "Associative. Its zero leaves out the coming together of Cl⁻, H₃O⁺ and HF from a dilute bath, whose free energy is +45 kJ/mol by ωB97M-V at 1 mol/L, from three waters round each. Its record lists a doubt.", "ωB97M-V": 35.4, "PBE0-D3(BJ)": 34.8, "r²SCAN-D4": 32.2, "LC-ωPBE-D3(BJ)": 40.3, "ωB97M-V in C-PCM": 31.5}, {"member": "HF with H₃PO₄", "note": "Associative. Its zero leaves out the coming together of HF and H₃PO₄ from a dilute bath, whose free energy is +3 kJ/mol by ωB97M-V at 1 mol/L, from three waters round each. Its record lists a doubt.", "ωB97M-V": 47.7, "PBE0-D3(BJ)": 48.5, "r²SCAN-D4": 50.0, "LC-ωPBE-D3(BJ)": 53.4, "ωB97M-V in C-PCM": 43.8}, {"member": "H₃PO₄", "note": "Associative.", "ωB97M-V": 46.8, "PBE0-D3(BJ)": 47.7, "r²SCAN-D4": 44.3, "LC-ωPBE-D3(BJ)": 52.6}, {"member": "H₂PO₄⁻", "note": "Associative.", "ωB97M-V": 40.6, "PBE0-D3(BJ)": 42.1, "r²SCAN-D4": 38.6, "LC-ωPBE-D3(BJ)": 46.7, "ωB97M-V in C-PCM": 44.9}, {"member": "H₃PO₄ with H₃O⁺", "note": "Associative. Its zero leaves out the coming together of H₃PO₄ and H₃O⁺ from a dilute bath, whose free energy is +10 kJ/mol by ωB97M-V at 1 mol/L, from three waters round each.", "ωB97M-V": 58.7, "PBE0-D3(BJ)": 56.7, "r²SCAN-D4": 54.2, "LC-ωPBE-D3(BJ)": 63.1, "ωB97M-V in C-PCM": 64.1}, {"member": "water, helped by H₃PO₄", "note": "Associative. Its record lists a doubt.", "ωB97M-V": 46.9, "PBE0-D3(BJ)": 48.7, "r²SCAN-D4": 47.5, "LC-ωPBE-D3(BJ)": 53.0, "ωB97M-V in C-PCM": 52.8}, {"member": "water, helped by NH₃", "note": "Associative.", "ωB97M-V": 54.1, "PBE0-D3(BJ)": 56.4, "r²SCAN-D4": 48.2, "LC-ωPBE-D3(BJ)": 59.2, "ωB97M-V in C-PCM": 58.0}, {"member": "OH⁻ with N(CH₃)₄⁺", "note": "Associative. Its zero leaves out the coming together of C₄H₁₂N⁺ and OH⁻ from a dilute bath, whose free energy is +6 kJ/mol by ωB97M-V at 1 mol/L, from three waters round each.", "ωB97M-V": 56.6, "PBE0-D3(BJ)": 59.6, "r²SCAN-D4": 52.7, "LC-ωPBE-D3(BJ)": 62.7, "ωB97M-V in C-PCM": 62.7}, {"member": "HO₂⁻, keeping its O–O bond", "note": "Associative.", "ωB97M-V": 80.9, "PBE0-D3(BJ)": 82.5, "r²SCAN-D4": 77.8, "LC-ωPBE-D3(BJ)": 85.5, "ωB97M-V in C-PCM": 84.9}]}, {"quantity": "the path's highest free energy above the separate reactants at 25 °C, in kJ/mol", "methods_and_checks": ["Each cluster is a free molecule, whose name gives the bond that breaks after a dash, or as atoms 1 and 2 of its SMILES, and one step's rate isn't a film's etch rate. The functionals' values are def2-TZVPD single points by PySCF 2.15.1, in SMD water unless another continuum is named, on B3LYP-D4's structures, which a learned potential proposed, and with B3LYP-D4's vibrations. Any CCSD(T) is Psi4 1.11's DLPNO, with MP2's correction to the basis limit and ωB97M-V's solvation. The separate reactants are the cluster alone, and the etchant with its waters, each at 1 mol/L but for water, which is pure. Every method's barrier is along the path whose top is the lowest found by ωB97M-V, though it may start from a minimum beside that path, and every method's highest free energy is on that same path, which needn't be the lowest by the other methods. These calculations missed their check against measurements. ωB97M-V's barriers are 13 kJ/mol (17%) off on average for molecules in water, and order 49 of 53 clearly different pairs rightly, but its differences are about as far off as the measured ones are large. Against films' etch rates it's 27 kJ/mol (30%) off for Si, Ge and their compounds, and 44 (54%) too low for metals' oxides. It orders only 24 of 35 clear pairs of films rightly, and wrongly makes nitride faster than silica in dilute HF, and Ge slower than Si in H₂O₂.", {"for": ["OH⁻", "H₃O⁺ (hydrolysis)", "water, helped by H₃PO₄", "water, helped by NH₃", "OH⁻ with N(CH₃)₄⁺"], "about": "Water's own path also runs in such a bath, so a barrier above water's doesn't mean that this etchant slows the step."}, {"for": ["H₃O⁺ (hydrolysis)"], "about": "H₃O⁺ has to stay beside the bond, and one of its own few waters attacks, so its barrier is probably higher than in a bath. "}, {"for": ["two HF", "HF with H₃O⁺", "F⁻ with NH₄⁺", "HF₂⁻ with NH₄⁺", "HF with HCl", "HF with H₃PO₄", "H₃PO₄ with H₃O⁺", "OH⁻ with N(CH₃)₄⁺"], "about": "The etchant's parts start together, and the cost of bringing them together from a dilute bath is left out."}], "members": [{"member": "water", "ωB97M-V": 29.0, "PBE0-D3(BJ)": 30.4, "r²SCAN-D4": 24.1, "LC-ωPBE-D3(BJ)": 33.1, "CCSD(T)": 37.1, "ωB97M-V in C-PCM": 30.1}, {"member": "OH⁻", "ωB97M-V": -7.5, "PBE0-D3(BJ)": -1.8, "r²SCAN-D4": -10.8, "LC-ωPBE-D3(BJ)": 1.0, "CCSD(T)": -1.7, "ωB97M-V in C-PCM": -11.7}, {"member": "H₃O⁺ (hydrolysis)", "PBE0-D3(BJ)": 56.2, "r²SCAN-D4": 53.0, "LC-ωPBE-D3(BJ)": 61.0, "ωB97M-V in C-PCM": 65.3}, {"member": "HF", "ωB97M-V": 32.9, "PBE0-D3(BJ)": 35.3, "r²SCAN-D4": 26.9, "LC-ωPBE-D3(BJ)": 36.5, "CCSD(T)": 43.1, "ωB97M-V in C-PCM": 47.5}, {"member": "F⁻", "ωB97M-V": 63.0, "PBE0-D3(BJ)": 60.9, "r²SCAN-D4": 53.1, "LC-ωPBE-D3(BJ)": 70.9, "CCSD(T)": 65.0, "ωB97M-V in C-PCM": 62.7}, {"member": "HF₂⁻", "ωB97M-V": 39.1, "PBE0-D3(BJ)": 38.7, "r²SCAN-D4": 24.5, "ωB97M-V in C-PCM": 36.0}, {"member": "two HF", "ωB97M-V": 38.8, "PBE0-D3(BJ)": 41.1, "r²SCAN-D4": 30.6, "LC-ωPBE-D3(BJ)": 45.2, "ωB97M-V in C-PCM": 49.2}, {"member": "H₂F₃⁻", "ωB97M-V": 24.9, "PBE0-D3(BJ)": 26.1, "r²SCAN-D4": 9.5, "LC-ωPBE-D3(BJ)": 31.4, "ωB97M-V in C-PCM": 34.4}, {"member": "HF with H₃O⁺", "ωB97M-V": 33.0, "PBE0-D3(BJ)": 34.4, "r²SCAN-D4": 29.9, "LC-ωPBE-D3(BJ)": 40.5, "ωB97M-V in C-PCM": 33.1}, {"member": "F⁻ with NH₄⁺", "ωB97M-V": 61.6, "PBE0-D3(BJ)": 58.1, "r²SCAN-D4": 49.7, "LC-ωPBE-D3(BJ)": 70.0, "ωB97M-V in C-PCM": 52.1}, {"member": "HF₂⁻ with NH₄⁺", "ωB97M-V": 27.3, "PBE0-D3(BJ)": 24.2, "r²SCAN-D4": 20.3, "LC-ωPBE-D3(BJ)": 33.3, "ωB97M-V in C-PCM": 28.1}, {"member": "HF with HCl", "ωB97M-V": 28.7, "PBE0-D3(BJ)": 31.6, "r²SCAN-D4": 25.4, "LC-ωPBE-D3(BJ)": 35.5, "ωB97M-V in C-PCM": 31.5}, {"member": "HF with H₃PO₄", "ωB97M-V": 33.6, "PBE0-D3(BJ)": 32.3, "r²SCAN-D4": 24.4, "LC-ωPBE-D3(BJ)": 37.3, "ωB97M-V in C-PCM": 33.0}, {"member": "H₃PO₄", "ωB97M-V": 42.4, "PBE0-D3(BJ)": 39.3, "r²SCAN-D4": 33.0, "LC-ωPBE-D3(BJ)": 44.8}, {"member": "H₂PO₄⁻", "ωB97M-V": 16.8, "PBE0-D3(BJ)": 17.0, "r²SCAN-D4": 11.0, "LC-ωPBE-D3(BJ)": 19.9, "ωB97M-V in C-PCM": 8.3}, {"member": "H₃PO₄ with H₃O⁺", "ωB97M-V": 58.7, "PBE0-D3(BJ)": 56.7, "r²SCAN-D4": 54.2, "LC-ωPBE-D3(BJ)": 63.1, "ωB97M-V in C-PCM": 64.1}, {"member": "water, helped by H₃PO₄", "ωB97M-V": 37.3, "PBE0-D3(BJ)": 36.4, "r²SCAN-D4": 32.2, "LC-ωPBE-D3(BJ)": 39.8, "ωB97M-V in C-PCM": 45.8}, {"member": "water, helped by NH₃", "ωB97M-V": 23.8, "PBE0-D3(BJ)": 21.4, "r²SCAN-D4": 12.7, "LC-ωPBE-D3(BJ)": 23.9, "ωB97M-V in C-PCM": 30.6}, {"member": "OH⁻ with N(CH₃)₄⁺", "ωB97M-V": -11.9, "PBE0-D3(BJ)": -8.9, "r²SCAN-D4": -13.9, "LC-ωPBE-D3(BJ)": -7.6, "ωB97M-V in C-PCM": -15.3}, {"member": "HO₂⁻, keeping its O–O bond", "ωB97M-V": 21.9, "PBE0-D3(BJ)": 24.9, "r²SCAN-D4": 14.3, "LC-ωPBE-D3(BJ)": 30.2, "ωB97M-V in C-PCM": 17.6}]}, {"quantity": "the free energy of the whole reaction with the neutral reagent, between separate molecules with no explicit water at 25 °C, in kJ/mol", "methods_and_checks": ["Each cluster is a free molecule, whose name gives the bond that breaks after a dash, or as atoms 1 and 2 of its SMILES, and one step's rate isn't a film's etch rate. The functionals' values are def2-TZVPD single points by PySCF 2.15.1, in SMD water unless another continuum is named, on B3LYP-D4's structures, which a learned potential proposed, and with B3LYP-D4's vibrations. Any CCSD(T) is Psi4 1.11's DLPNO, with MP2's correction to the basis limit and ωB97M-V's solvation. The separate reactants are the cluster alone, and the etchant with its waters, each at 1 mol/L but for water, which is pure.", "Against eight measured equilibria, ωB97M-V's net reactions are 28 kJ/mol (109%) too favourable for the four in which HF replaces a borate's OH, and 6 (47%) off on average for the rest.", {"for": ["HF"], "about": "Against the NBS tables (Wagman et al., J. Phys. Chem. Ref. Data 11, Suppl. 2, 1982), ωB97M-V in SMD hydrates a lone HF 14 kJ/mol (43%) too weakly, and a water 4 kJ/mol (16%) too strongly, which by itself makes the side with HF too high."}], "members": [{"member": "water", "ωB97M-V": -10.8, "PBE0-D3(BJ)": -11.1, "r²SCAN-D4": -11.1, "LC-ωPBE-D3(BJ)": -11.0, "CCSD(T)": -9.3, "ωB97M-V in C-PCM": -7.7}, {"member": "HF", "ωB97M-V": -17.8, "PBE0-D3(BJ)": -17.0, "r²SCAN-D4": -20.1, "LC-ωPBE-D3(BJ)": -16.6, "CCSD(T)": -16.7, "ωB97M-V in C-PCM": -11.1}, {"member": "H₃PO₄", "ωB97M-V": 7.8, "PBE0-D3(BJ)": 7.7, "r²SCAN-D4": 7.3, "LC-ωPBE-D3(BJ)": 8.1, "CCSD(T)": 7.9, "ωB97M-V in C-PCM": 10.1}], "agreement": {"margin": 4.0, "all methods": {"on_each_member's_sign": {"agree": 3, "disagree": 0}, "on_each_pair's_order": {"agree": 2, "disagree": 0, "too_close_to_tell": 1}}, "PBE0-D3(BJ) against ωB97M-V": {"on_each_member's_sign": {"agree": 3, "disagree": 0}, "on_each_pair's_order": {"agree": 3, "disagree": 0}, "mean_difference": 0.133, "mean_absolute_difference_as_percent_of_the_mean_size": 3.3, "mean_absolute_difference_in_changes_between_members_as_percent_of_their_mean_size": 4.3}, "r²SCAN-D4 against ωB97M-V": {"on_each_member's_sign": {"agree": 3, "disagree": 0}, "on_each_pair's_order": {"agree": 3, "disagree": 0}, "mean_difference": -1.03, "mean_absolute_difference_as_percent_of_the_mean_size": 8.5, "mean_absolute_difference_in_changes_between_members_as_percent_of_their_mean_size": 7.8}, "LC-ωPBE-D3(BJ) against ωB97M-V": {"on_each_member's_sign": {"agree": 3, "disagree": 0}, "on_each_pair's_order": {"agree": 3, "disagree": 0}, "mean_difference": 0.433, "mean_absolute_difference_as_percent_of_the_mean_size": 4.7, "mean_absolute_difference_in_changes_between_members_as_percent_of_their_mean_size": 5.5}, "CCSD(T) against ωB97M-V": {"on_each_member's_sign": {"agree": 3, "disagree": 0}, "on_each_pair's_order": {"agree": 3, "disagree": 0}, "mean_difference": 0.9, "mean_absolute_difference_as_percent_of_the_mean_size": 7.4, "mean_absolute_difference_in_changes_between_members_as_percent_of_their_mean_size": 5.5}, "ωB97M-V in C-PCM against ωB97M-V": {"on_each_member's_sign": {"agree": 3, "disagree": 0}, "on_each_pair's_order": {"agree": 2, "disagree": 0, "too_close_to_tell": 1}, "mean_difference": 4.03, "mean_absolute_difference_as_percent_of_the_mean_size": 33.2, "mean_absolute_difference_in_changes_between_members_as_percent_of_their_mean_size": 17.2}}}]}